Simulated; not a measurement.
{"formula": "La3Al2RhO9", "space_group": "P-3m1", "property": "spin–orbit splittings at the band edges", "method": {"name": "r²SCAN with spin–orbit coupling", "program": "dft", "known_error": "In our tests on 11 semiconductors with no atom heavier than tellurium, r²SCAN's split-off energies were typically 5% under the measured ones (in Carrier and Wei, arXiv:cond-mat/0403409), while its gaps are usually too narrow, and its spin splittings have had only one test against measurement (Sakano et al., arXiv:1205.3005)."}, "notes": ["The bands, and so the gap, were made self-consistent with spin–orbit coupling, with no atom moved.", "The crystal has an inversion, which with time reversal keeps every level twofold, so no band's spins are split.", "The remaining notes are on the crystal's structure and ground state.", "In our tests on compounds of Rh, Ir, Pd, Pt or Au with oxygen or a halogen, the gap in r²SCAN was typically 30 to 50% narrower than HSE06's, which may itself be too wide."], "values": {"r²SCAN_gap_without_the_coupling_eV": 2.43, "r²SCAN_gap_with_the_coupling_eV": 2.4, "valence_top_at": "L", "conduction_bottom_at": "L", "valence_spin_splitting_meV": 0, "valence_spin_splitting_coefficient_α_eV_Å": 0, "conduction_spin_splitting_meV": 0, "conduction_spin_splitting_coefficient_α_eV_Å": 0}, "structure": {"cell": {"a": 5.419, "c": 6.669}, "sites": [["La", "1a", 0, 0, 0], ["La", "2d", "1/3", "2/3", 0.3372], ["Al", "2d", "1/3", "2/3", 0.8431], ["Rh", "1b", 0, 0, 0.5], ["O", "3e", 0.5, 0, 0], ["O", "6i", 0.1722, 0.8278, 0.6757]], "relaxed_in": "r²SCAN", "starting_structure": "a calculated one from the Alexandria database"}, "ground_state": {"method": "r²SCAN", "program": "dft", "energy_above_hull_meV_per_atom": 43, "magnetic_order": "none"}, "notes_on_the_results": {"notes": ["Without the coupling, neither edge is a threefold level that lies clear of the other bands, so no split-off energy is given."]}, "run_times": {"this_property": ["r²SCAN+SOC single point with band energies (15 atoms, 72 k-points, with a search for the band edges over many further k-points): 13 s on 16 vCPUs (AMD EPYC)."]}}